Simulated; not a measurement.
{"material": "amorphous Hf₇₇Si₉Zr₉Ta₅ oxide", "nominal_atomic_percent": {"Hf": 25.45, "O": 66.94, "Si": 2.98, "Ta": 1.65, "Zr": 2.98}, "how_its_cells_were_made": "The learned potential PET-MAD-S 1.6 cooled 6 melts of about 101 atoms (starting temperature 4200 to 4500 K) at 92 to 99 K/ps, with its pressure corrected to DFT's, to 45% of their starting temperature, and then to 300 K in a few ps. VASP, in r²SCAN+rVV10 without spin, then relaxed each glass's atoms and volume at 0 K. Springs kept the hot anions from pairing. So fast a quench leaves more disorder than a real glass has, and the composition may really crystallise or unmix.", "cell": "Number 2 of 6. One cell's values scatter about the glass's.", "atoms_in_the_cell": {"Hf": 26, "O": 69, "Si": 3, "Ta": 2, "Zr": 3}, "structure": {"method": "A learned potential's quench, last relaxed in r²SCAN+rVV10 by our DFT code.", "cubic_cell_side_angstrom": 10.591, "positions_angstrom": {"Hf": [[4.15, 2.72, 0.45], [2.67, 5.29, 9.6], [1.05, 5.91, 4.43], [3.34, 8.2, 8.47], [8.44, 9.72, 1.38], [4.99, 10.24, 2.29], [6.66, 4.48, 9.77], [1.38, 8.96, 3.23], [9.89, 4.16, 9.66], [3.34, 6.66, 2.13], [4.02, 1.91, 6.97], [8.91, 4.31, 4.6], [9.96, 6.51, 7.62], [6.39, 7.37, 3.22], [0.82, 2.99, 6.83], [0.77, 10.26, 6.34], [8.48, 9.29, 7.75], [10.52, 1.15, 3.59], [8.88, 8.04, 4.92], [9.41, 1.2, 9.51], [6.08, 0.27, 9.67], [6.55, 0.51, 5.03], [7.82, 2.38, 1.88], [3.88, 9.06, 5.44], [0.77, 3.82, 1.88], [0.49, 8.29, 10.45]], "O": [[1.64, 7.66, 1.55], [8.18, 3.0, 9.09], [7.75, 0.95, 0.22], [2.45, 1.55, 0.51], [2.91, 7.67, 3.92], [5.84, 2.37, 5.97], [8.27, 4.53, 0.71], [2.12, 1.32, 7.05], [8.91, 0.67, 2.48], [3.86, 6.63, 0.12], [0.7, 4.99, 8.36], [1.85, 9.73, 10.13], [7.14, 9.09, 9.22], [2.85, 3.83, 7.31], [4.19, 3.16, 2.49], [6.5, 9.52, 0.96], [8.14, 6.12, 3.4], [3.06, 9.82, 1.86], [6.35, 4.16, 7.82], [8.08, 1.8, 5.42], [2.28, 4.03, 0.5], [4.64, 5.29, 5.83], [4.81, 1.64, 8.77], [6.2, 6.42, 9.11], [8.69, 5.5, 8.82], [6.23, 3.11, 0.64], [9.69, 6.08, 5.55], [5.05, 5.74, 3.16], [6.51, 1.0, 3.06], [10.03, 2.63, 0.59], [0.58, 4.08, 5.11], [7.11, 6.79, 1.2], [1.69, 2.3, 3.09], [7.52, 0.88, 8.06], [0.07, 7.56, 3.81], [4.74, 0.14, 6.2], [7.17, 3.63, 3.33], [5.45, 9.26, 4.12], [0.15, 2.51, 8.7], [9.61, 2.9, 3.15], [0.79, 10.52, 1.96], [8.07, 7.35, 7.1], [7.14, 4.61, 5.62], [4.96, 0.86, 0.68], [2.41, 9.18, 7.1], [7.98, 8.73, 3.16], [6.72, 7.19, 5.14], [4.49, 4.25, 9.78], [9.82, 8.0, 8.93], [0.04, 5.43, 0.55], [4.64, 9.23, 9.56], [9.26, 3.61, 6.7], [2.15, 5.15, 2.91], [4.88, 8.05, 1.94], [2.09, 6.17, 6.12], [10.02, 0.07, 7.89], [1.75, 7.17, 9.27], [3.73, 6.11, 8.05], [4.76, 7.96, 6.9], [7.81, 9.68, 5.84], [0.21, 1.51, 5.55], [3.6, 3.02, 4.94], [2.16, 10.01, 4.77], [10.19, 5.17, 2.94], [3.96, 0.84, 3.62], [10.23, 8.46, 6.5], [10.3, 9.89, 4.4], [9.5, 7.86, 1.16], [9.83, 10.07, 10.5]], "Si": [[2.08, 0.06, 0.86], [3.28, 2.27, 3.53], [3.29, 5.31, 6.71]], "Ta": [[8.95, 6.07, 1.63], [7.57, 2.78, 7.06]], "Zr": [[6.29, 6.28, 6.92], [5.45, 4.08, 4.29], [5.8, 7.77, 10.53]]}}, "density": {"method": "The volume that VASP's r²SCAN+rVV10 gave after the learned potential's quench.", "known_error": "It was 4% from the measured density (root mean square) in 45 oxide glasses and dense films.", "g_per_cm3": 9.04}, "thermal_conductivity": {"method": "Calculated by the harmonic theory of Allen and Feldman, in r²SCAN+rVV10 without spin, by our plane-wave PAW DFT code. That relaxed the cell's atoms again at its volume, to 0.003 eV/Å, and found its force constants by perturbation theory, at 500 eV and Γ. They were interpolated to 4×4×4 wavevectors, with the long-ranged forces of the Born charges. A mode's diffusivity sums its couplings to the others by the heat flux, and we gave that sum's delta function a Gaussian's standard deviation of 1.1 meV, which is four spacings of the lower half of the modes. The modes have Bose–Einstein statistics, and the structure is frozen at every temperature. Anharmonicity, the long free paths of sound waves, any electrons' heat and a film's interfaces are left out.", "known_error": "It usually reads low, and it failed its check on films. For about 55 bulk oxide glasses at room temperature, it gave a median 0.8 of the measured value, and 0.65 to 1.1 for eight in ten. About a quarter of those were measured as diffusivities, which we multiplied by our own heat capacities. For 19 oxide and nitride films the median was 0.8 too, but that range was 0.5 to 1.6, and it predicted the changes between one laboratory's films no better than assuming none. In–Zn and In–Ga–Zn oxides read 0.45 to 0.75, and no oxide of Hf or Zr could be checked. Other temperatures are nearly unchecked, and the cold values can be much lower still, as Si₃N₄'s was at 100 K.", "at_300_k_w_per_m_k": 0.897, "along_x_y_and_z_at_300_k_w_per_m_k": [0.878, 0.935, 0.878], "by_temperature_w_per_m_k": {"100 K": 0.416, "150 K": 0.591, "200 K": 0.726, "250 K": 0.825, "300 K": 0.897, "400 K": 0.987, "500 K": 1.04, "600 K": 1.07}}, "dielectric_response": {"method": "Perturbation theory in r²SCAN+rVV10 by our DFT code, on a shifted 2×2×2 mesh, with the ions' part from the harmonic modes at Γ. One soft mode can dominate that part in a cell.", "known_error": "These weren't themselves checked against measurements. In 356 oxide cells both constants were a median 2% above those of a method in VASP, whose static constant erred by about 25% against measured oxides. That one was 1.6 to 1.8 times too high for five of nine films with much La or Zr, and only 0.4 to 0.6 of the four highest measured constants, those of Nb₂O₅, SrTa₂O₆, LaLuO₃ and a bismuth borate.", "electronic_dielectric_constant": 4.53, "static_dielectric_constant": 24.4, "mean_born_charges_e": {"Hf": 5.07, "O": -2.46, "Si": 3.57, "Ta": 5.63, "Zr": 5.4}}, "run_times": ["r²SCAN+rVV10 relaxation, perturbation theory with a field and Allen–Feldman sums in our DFT code (103 atoms): 793 s on 16 vCPUs (AMD EPYC)."]}